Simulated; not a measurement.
{"series": "Knocking Si, kicked with any ligands of its own, off Si(100)-(2×1), with one OH and one H on each dimer, and every OH on the same side of the row, along the normal, after a modification (OH replaced by F)", "what_changes": "the coverage, and with it the site", "about": "These values are gathered from the members' own records, and the series may have further members that aren't given here. A pair of members is compared in the methods that have both. The methods disagree on it if two put it in opposite orders, each by more than any stated margin, and it's otherwise too close to tell if one is within that margin. Signs are counted likewise. A percentage is null where the mean size is within the margin. Agreement between methods doesn't show that they're right.", "quantities": [{"quantity": "the least kick that takes it off, in eV", "methods_and_checks": ["Molecular dynamics in r²SCAN in VASP, on few k-points, with each threshold found to within 3%. Where surfaces are compared, each has one site, chosen for its few bonds to the host, and beside a foreign atom if any is. It needn't be the easiest site. A group's atoms all get the same velocity, and the threshold for a recoil of just one of them could be quite different. A sample was searched again in other functionals. Three thresholds in r²SCAN were checked against electron-beam damage. A threshold's largest part is the energy to free an atom, which was checked by 24 elements' cohesive energies, without zero-point or spin–orbit terms. In r²SCAN those are a mean of 0.36 eV (6%) off, and the differences between elements 0.51 eV (25%), of which 94% have the right sign. The three thresholds meet the marks that were set beforehand, but those differences miss theirs, of 20%, so a comparison between elemental solids is rough."], "members": [{"member": "none: Si(OH) from atom 48, with 3 bonds to Si", "note": "After a weaker kick it comes back while moving fast sideways, and might then bounce off.", "r²SCAN": 8.45}, {"member": "4 in the cell, or 3.4 per nm²: SiF from atom 65, with 3 bonds to Si", "note": "After a weaker kick it comes back while moving fast sideways, and might then bounce off.", "r²SCAN": 8.44, "PBEsol": 8.3, "RPBE": 7.57}]}, {"quantity": "the frozen removal energy, in eV", "methods_and_checks": ["In VASP, on few k-points. The energy to take the kicked atoms far away with every atom frozen, theirs and the slab's, as single points on the r²SCAN structure. The slab and the free atoms are each neutral, and each the lowest that a few starting spins led to. The other methods start from r²SCAN's electronic states, and only rVV10 has long-range dispersion. Nothing relaxes, so it's more than a desorption energy. It can't be measured."], "members": [{"member": "none: Si(OH) from atom 48, with 3 bonds to Si", "r²SCAN": 6.32, "r²SCAN+rVV10": 6.52, "PBEsol": 6.3, "RPBE": 5.57, "HSE06": 6.4}, {"member": "4 in the cell, or 3.4 per nm²: SiF from atom 65, with 3 bonds to Si", "r²SCAN": 6.39, "r²SCAN+rVV10": 6.57, "PBEsol": 6.39, "RPBE": 5.68, "HSE06": 6.46}], "agreement": {"margin": 0.1, "all methods": {"on_each_member's_sign": {"agree": 2, "disagree": 0}, "on_each_pair's_order": {"agree": 0, "disagree": 0, "too_close_to_tell": 1}}, "r²SCAN+rVV10 against r²SCAN": {"on_each_member's_sign": {"agree": 2, "disagree": 0}, "on_each_pair's_order": {"agree": 0, "disagree": 0, "too_close_to_tell": 1}, "mean_difference": 0.19, "mean_absolute_difference_as_percent_of_the_mean_size": 3.0, "mean_absolute_difference_in_changes_between_members_as_percent_of_their_mean_size": null}, "PBEsol against r²SCAN": {"on_each_member's_sign": {"agree": 2, "disagree": 0}, "on_each_pair's_order": {"agree": 0, "disagree": 0, "too_close_to_tell": 1}, "mean_difference": -0.01, "mean_absolute_difference_as_percent_of_the_mean_size": 0.2, "mean_absolute_difference_in_changes_between_members_as_percent_of_their_mean_size": null}, "RPBE against r²SCAN": {"on_each_member's_sign": {"agree": 2, "disagree": 0}, "on_each_pair's_order": {"agree": 0, "disagree": 0, "too_close_to_tell": 1}, "mean_difference": -0.73, "mean_absolute_difference_as_percent_of_the_mean_size": 11.5, "mean_absolute_difference_in_changes_between_members_as_percent_of_their_mean_size": null}, "HSE06 against r²SCAN": {"on_each_member's_sign": {"agree": 2, "disagree": 0}, "on_each_pair's_order": {"agree": 0, "disagree": 0, "too_close_to_tell": 1}, "mean_difference": 0.075, "mean_absolute_difference_as_percent_of_the_mean_size": 1.2, "mean_absolute_difference_in_changes_between_members_as_percent_of_their_mean_size": null}}}]}